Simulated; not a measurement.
{"formula": "Cu2ZnSiSeS3", "space_group": "Cm", "property": "Seebeck coefficient against doping and temperature", "of": {"carriers": "holes"}, "method": {"name": "Boltzmann equation at a constant relaxation time, on r²SCAN's bands with spin–orbit coupling", "program": "Our DFT code and BoltzTraP2 26.3.1"}, "notes": ["BoltzTraP2 interpolated the bands from 424 k-points that symmetry leaves distinct, and misses further points near the edges by about 1 meV.", "Each mass is that of one parabolic band with as many holes and the same conductivity or Seebeck coefficient.", "The values without an axis are for grains of all orientations side by side. In so low a symmetry the axes are the conductivity's principal ones, which are found anew at each doping and temperature.", "While one sign of carrier conducts, the coefficient depends on how the relaxation time changes with energy, and not on its length. The second set of values has scattering in proportion to the density of states, which in doped crystals missed measurements by more, nearly always falling short, and sometimes had the wrong sign.", "Doping only moves the Fermi level in the static crystal's bands, which is crude at 10²¹ per cm³. Phonon drag and polarons are left out, and whether the crystal can be so doped or so heated isn't calculated.", "The remaining notes are on the crystal's structure and ground state.", "r²SCAN puts Cu's and Ag's filled d levels too high, so such a compound's gap is typically 0.6 to 1.1 eV too narrow, and can close."], "caution": "Some of these results are doubtful; see the notes after them.", "structure": {"cell": {"a": 7.52, "b": 7.457, "c": 6.494, "beta": 125}, "sites": [["Cu", "4b", 0, 0.2341, 0], ["Zn", "2a", 0.4942, 0, 0.4802], ["Si", "2a", 0.9834, 0, 0.4815], ["Se", "2a", 0.3543, 0, 0.7406], ["S", "2a", 0.8759, 0, 0.7255], ["S", "4b", 0.3677, 0.2673, 0.2394]], "relaxed_in": "r²SCAN", "starting_structure": "a calculated one from the Open Quantum Materials Database"}, "values": {"net_doping_per_cm3": [1e+18, 1e+19, 1e+20, 1e+21], "seebeck_coefficient_microvolt_per_K": {"300 K": [569, 374, 196, 96], "600 K": [709, 512, 320, 160], "900 K": [778, 581, 384, 201]}, "seebeck_coefficient_with_scattering_by_density_of_states_microvolt_per_K": {"300 K": [477, 283, 115, 15], "600 K": [597, 400, 210, 66], "900 K": [646, 476, 282, 114]}, "seebeck_coefficient_by_axis_microvolt_per_K": {"best conducting": {"300 K": [559, 365, 195, 107], "600 K": [714, 517, 326, 163], "900 K": [778, 580, 384, 197]}, "second": {"300 K": [560, 364, 183, 86], "600 K": [689, 491, 301, 161], "900 K": [780, 583, 389, 216]}, "third": {"300 K": [610, 412, 218, 86], "600 K": [726, 527, 332, 151], "900 K": [776, 578, 380, 191]}}, "conductivity_over_relaxation_time_1e18_per_ohm_m_s": {"300 K": [0.028, 0.28, 2.7, 21], "600 K": [0.022, 0.22, 2.2, 19], "900 K": [0.018, 0.18, 1.8, 16]}, "conductivity_over_relaxation_time_by_axis_1e18_per_ohm_m_s": {"best conducting": {"300 K": [0.04, 0.4, 3.6, 31], "600 K": [0.032, 0.32, 3.1, 28], "900 K": [0.026, 0.26, 2.6, 24]}, "second": {"300 K": [0.029, 0.29, 2.7, 18], "600 K": [0.02, 0.2, 1.9, 16], "900 K": [0.015, 0.15, 1.5, 14]}, "third": {"300 K": [0.016, 0.16, 1.8, 15], "600 K": [0.016, 0.16, 1.5, 13], "900 K": [0.013, 0.13, 1.3, 11]}}, "undoped_seebeck_coefficient_microvolt_per_K": {"900 K": -550}, "undoped_seebeck_coefficient_with_scattering_by_density_of_states_microvolt_per_K": {"900 K": -781}, "undoped_seebeck_coefficient_by_axis_microvolt_per_K": {"best conducting": {"900 K": -486}, "second": {"900 K": -610}, "third": {"900 K": -569}}, "undoped_conductivity_over_relaxation_time_1e18_per_ohm_m_s": {"900 K": 0.0011}, "undoped_conductivity_over_relaxation_time_by_axis_1e18_per_ohm_m_s": {"best conducting": {"900 K": 0.0013}, "second": {"900 K": 0.0011}, "third": {"900 K": 0.00087}}, "undoped_carriers_of_each_sign_per_cm3": {"900 K": 9300000000000000.0}, "fermi_level_below_the_valence_band_top_eV": {"300 K": [-0.1, -0.04, 0.03, 0.15], "600 K": [-0.28, -0.16, -0.03, 0.12], "900 K": [-0.49, -0.31, -0.13, 0.07]}, "conductivity_mass_in_electron_masses": {"300 K": [0.99, 1.0, 1.0, 1.3], "600 K": [1.3, 1.3, 1.3, 1.5], "900 K": [1.5, 1.5, 1.6, 1.7]}, "seebeck_mass_in_electron_masses": {"300 K": [1.8, 1.8, 2.0, 3.4], "600 K": [2.7, 2.7, 2.8, 3.3], "900 K": [3.0, 3.0, 3.1, 3.2]}, "highest_power_factor_over_relaxation_time_1e10_W_per_m_K2_s": {"300 K": 19, "600 K": 48, "900 K": 66}, "doping_at_that_power_factor_per_cm3": {"300 K": 1e+21, "600 K": 1e+21, "900 K": 1e+21}, "seebeck_coefficient_at_that_power_factor_microvolt_per_K": {"300 K": 96, "600 K": 160, "900 K": 201}, "with_a_coefficient_of_at_least_100_microvolt_per_K": {"highest_power_factor_over_relaxation_time_1e10_W_per_m_K2_s": {"300 K": 19}, "doping_at_that_power_factor_per_cm3": {"300 K": 9e+20}, "seebeck_coefficient_at_that_power_factor_microvolt_per_K": {"300 K": 101}}, "gap_of_these_bands_eV": 1.44}, "ground_state": {"method": "r²SCAN", "program": "our DFT code", "energy_above_hull_meV_per_atom": 10, "magnetic_order": "none"}, "repeats": [{"of": "Boltzmann transport at a constant relaxation time", "report": ["It rests on VASP's bands in r²SCAN, with spin–orbit coupling. Only the bands were repeated. Any amount by which they were moved apart is set by the first code's gaps, and is unchecked. The interpolation, the sums and what is assumed of the scattering are the same for both codes.", "The bands then have a gap of 1.43 eV.", "At the same dopings, the Seebeck coefficients in μV/K are 570, 374, 197 and 97 at 300 K; 710, 512, 321 and 160 at 600 K; 778, 581, 385 and 201 at 900 K.", "Undoped, the coefficient is −548 at 900 K.", "The doped conductivities over the relaxation time, in 10¹⁸/(Ω m s), are 0.028, 0.28, 2.7 and 21 at 300 K; 0.022, 0.22, 2.2 and 19 at 600 K; 0.018, 0.18, 1.8 and 16 at 900 K."], "run_times": {"this_calculation": ["BoltzTraP2, band interpolation and Boltzmann transport (8 atoms, 18 bands, 427 irreducible k-points): 36 s on 4 vCPUs (Intel Xeon).", "BoltzTraP2, band interpolation and search for valleys (8 atoms, 18 bands, 427 irreducible k-points): 25 s on 4 vCPUs (Intel Xeon)."]}}], "notes_on_the_results": {"notes": ["The bands have a gap of 1.44 eV, against a gap of 1.44 eV without spin–orbit coupling.", "Within 0.3 eV of their top, the valence bands have maxima at Γ (one valley), at Γ (one valley, 0.02 eV lower) and at the zone-boundary point k = (0, 1, 0) (one valley, 0.13 eV lower). Here k is in the reciprocal axes of the conventional cell. Valleys with a barrier of under 15 meV between them count as one.", "At 900 K and light doping, the undoped crystal's own electrons and holes shrink the second set's values, which then hang on the gap.", "The undoped values hang on the gap, and the coefficient above all on the assumption that electrons and holes have the same relaxation time. At 900 K they hold only for a perfect crystal, since a real one's defects can outnumber so few carriers. At 900 K the coefficient can be tens of μV/K off, since the sums count no state over 18 kT from the Fermi level. At 300 and 600 K the gap is too wide for the sums to give them.", "The highest power factor is sought among the dopings of 10¹⁷ to 10²¹ per cm³ that give the coefficient the carriers' own sign, and leave the Fermi level within 0.5 eV of the gap. At 300, 600 and 900 K it is still rising at one of those limits. At 300 K its coefficient is under 100 μV/K in size, so the carriers' own conduction of heat would leave a poor thermoelectric."], "on_the_method": {"known_error": "In our only tests with gaps over 1 eV in r²SCAN, on three oxides and TiCoSb, whose gaps reach 2.2 eV, it fell short of all 14 measured coefficients, typically by a third."}}, "run_times": {"this_property": ["Our DFT code, r²SCAN+SOC single point with band energies, 4 runs (8 atoms, 75 k-points): from 13 s (bands at 5 k-points) to 54 s (bands at 272 k-points) on 16 vCPUs (AMD EPYC), summing to 1.9 min.", "BoltzTraP2, band interpolation and Boltzmann transport (8 atoms, 16 bands, 424 irreducible k-points): 26 s on 4 vCPUs (AMD EPYC).", "BoltzTraP2, band interpolation and search for valleys (8 atoms, 16 bands, 424 irreducible k-points): 19 s on 4 vCPUs (AMD EPYC).", "Together these used 34 vCPU-minutes."]}}